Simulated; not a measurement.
{"formula": "Hg3UF6", "space_group": "P-31m", "property": "electric field gradients and quadrupole couplings", "method": {"name": "r²SCAN+rVV10", "program": "dft", "known_error": "These runs use the DFT code's usual PAW data, as the ground state did."}, "notes": ["The gradients are for atoms at rest. Vzz is the tensor's principal value of largest size. A coupling is the size of eQVzz/h, for the isotope's tabulated quadrupole moment Q (Stone, IAEA, INDC(NDS)-0833, 2021). A site's number counts its element's sites in the structure's order.", "Spin–orbit coupling is left out, which can move the gradients at and beside Hg and U. In our tests it moved some heavy elements' by next to nothing, and Bi's in Bi₂Se₃ by over half.", "The gradients are those of the magnetic state, whose order, uneven filling of the orbitals or slight distortion can give a site a gradient or an asymmetry that the structure's symmetry forbids. Where it makes a site's atoms differ, the largest is given. An NQR line leaves out the hyperfine field of that order, which would split it.", "The remaining notes are on the crystal's structure and ground state.", "A partly filled 5f shell has several states in r²SCAN, and a calculation can end in one that is up to 0.1 eV per atom above the lowest, with another gap and another ranking of the magnetic orders. In our tests against measurement, r²SCAN bound uranium's fluorides and chlorides too strongly, by 0.06 to 0.24 eV per atom, and most at its highest valences.", "The ground state's moments on uranium are the spins alone, without the orbital moments that spin–orbit coupling brings. The real moments on uranium, and their order, may be quite different, or they may vanish.", "r²SCAN+rVV10 can give a metal moments that are too large, or that the real one lacks, and can choose the wrong order."], "caution": "Some of these results are doubtful; see the notes after them.", "values": {"sites": {"Hg1": {"Vzz_1e21_V_per_m2": 36.4, "asymmetry": 0.0, "Vzz_axis": "along c", "isotope": "201Hg", "quadrupole_coupling_size_MHz": 341, "highest_NQR_line_MHz": 170}, "Hg2": {"Vzz_1e21_V_per_m2": 33.8, "asymmetry": 0.0, "Vzz_axis": "along c", "isotope": "201Hg", "quadrupole_coupling_size_MHz": 317, "highest_NQR_line_MHz": 158}, "U": {"Vzz_1e21_V_per_m2": null}, "F": {"Vzz_1e21_V_per_m2": 4.0, "asymmetry": 0.35}}}, "structure": {"cell": {"a": 5.052, "c": 7.679}, "sites": [["Hg", "1a", 0, 0, 0], ["Hg", "2c", "1/3", "2/3", 0], ["U", "1b", 0, 0, 0.5], ["F", "6k", 0.3273, 0, 0.3354]], "relaxed_in": "r²SCAN+rVV10", "starting_structure": "a calculated one, made by putting other elements into a structure from the Materials Project or the Crystallography Open Database and relaxing it with the learned potential PET-OMat"}, "ground_state": {"method": "r²SCAN+rVV10", "program": "dft", "energy_above_hull_meV_per_atom": 0, "magnetic_order": "ferromagnetic", "kind_of_order_is_decided_in_this_method": false}, "notes_on_the_results": {"notes": ["In 10²¹ V/m², Vzz comes out as −26.0 (asymmetry 0.00) at U. That isn't given as a value, since the f shell may be partly filled, and this calculation can't be relied on for which of its orbitals are filled.", "At F, a coarser mesh of k-points may change the gradient by up to a quarter, or by 0.04 × 10²¹ V/m² where it is small.", "We haven't compared a gradient at Hg1 and Hg2 with measurement, so the known error doesn't cover it.", "The remaining notes are on the crystal's structure and ground state.", "The magnetic order is undecided, since the lowest states are too close to rank with confidence.", "r²SCAN puts the filled 5f levels of uranium too high and the empty ones too low, which can close a gap, and then makes its magnetic order unreliable. Such salts are usually insulators, so the real crystal may well have a gap."]}, "run_times": {"this_property": ["r²SCAN+rVV10 single point with electric field gradients (10 atoms, 2,816 k-points, spin-polarised): 79 s on 16 vCPUs (Intel Xeon).", "r²SCAN+rVV10 single point with electric field gradients on a coarser k-mesh as a check (10 atoms, 1,296 k-points, spin-polarised): 3.5 min on 4 vCPUs (Intel Xeon).", "Together these used 35 vCPU-minutes."]}}